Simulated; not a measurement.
{"series": "O adatoms on faces of Ag", "what_changes": "the face", "about": "These values are gathered from the members' own records, and the series may have further members that aren't given here. A pair of members is compared in the methods that have both. The methods disagree on it if two put it in opposite orders, each by more than any stated margin, and it's otherwise too close to tell if one is within that margin. Signs are counted likewise. A percentage is null where the mean size is within the margin. Agreement between methods doesn't show that they're right.", "quantities": [{"quantity": "barrier for hopping, in the easiest direction, in eV", "methods_and_checks": ["Plane-wave PAW in the DFT code. Sites and paths were searched on a learned potential that was corrected to each member's first method, and were converged in every semilocal one, while any hybrid's values are single points. A barrier for hopping is the highest saddle on the lowest route that was found from the adatom's lowest site to a copy of it, less that site's energy. On flat faces, mostly of metals, r²SCAN+rVV10's barriers have a median error of 26% against 87 measurements, which misses our mark of 20%."], "members": [{"member": "Ag(100)", "r²SCAN+rVV10": 0.906, "PBEsol": 0.745, "RPBE": 0.637}, {"member": "Ag(110)", "r²SCAN+rVV10": 0.145, "PBEsol": 0.093, "RPBE": 0.076}, {"member": "Ag(111)", "r²SCAN+rVV10": 0.33, "PBEsol": 0.346, "RPBE": 0.303}], "agreement": {"margin": 0.02, "all methods": {"on_each_member's_sign": {"agree": 3, "disagree": 0}, "on_each_pair's_order": {"agree": 3, "disagree": 0}}, "PBEsol against r²SCAN+rVV10": {"on_each_member's_sign": {"agree": 3, "disagree": 0}, "on_each_pair's_order": {"agree": 3, "disagree": 0}, "mean_difference": -0.0657, "mean_absolute_difference_as_percent_of_the_mean_size": 16.6, "mean_absolute_difference_in_changes_between_members_as_percent_of_their_mean_size": 23.3}, "RPBE against r²SCAN+rVV10": {"on_each_member's_sign": {"agree": 3, "disagree": 0}, "on_each_pair's_order": {"agree": 3, "disagree": 0}, "mean_difference": -0.122, "mean_absolute_difference_as_percent_of_the_mean_size": 26.4, "mean_absolute_difference_in_changes_between_members_as_percent_of_their_mean_size": 31.8}}}, {"quantity": "adsorption energy, in eV", "methods_and_checks": ["Plane-wave PAW in the DFT code. Sites and paths were searched on a learned potential that was corrected to each member's first method, and were converged in every semilocal one, while any hybrid's values are single points. An adsorption energy is from the clean slab and the free atom, and is negative where the atom binds. Against 26 measured adsorption energies of metal atoms, nearly all on metals, r²SCAN+rVV10's median error is 26% (0.53 eV; always guessing the measured median gives 15%), and it binds too strongly in 21. That misses our mark of 10%."], "members": [{"member": "Ag(100)", "r²SCAN+rVV10": -3.84, "PBEsol": -4.197, "RPBE": -3.347}, {"member": "Ag(110)", "r²SCAN+rVV10": -3.624, "PBEsol": -3.964, "RPBE": -3.096}, {"member": "Ag(111)", "r²SCAN+rVV10": -3.326, "PBEsol": -3.822, "RPBE": -3.03}], "agreement": {"margin": 0.02, "all methods": {"on_each_member's_sign": {"agree": 3, "disagree": 0}, "on_each_pair's_order": {"agree": 3, "disagree": 0}}, "PBEsol against r²SCAN+rVV10": {"on_each_member's_sign": {"agree": 3, "disagree": 0}, "on_each_pair's_order": {"agree": 3, "disagree": 0}, "mean_difference": -0.398, "mean_absolute_difference_as_percent_of_the_mean_size": 11.1, "mean_absolute_difference_in_changes_between_members_as_percent_of_their_mean_size": 30.4}, "RPBE against r²SCAN+rVV10": {"on_each_member's_sign": {"agree": 3, "disagree": 0}, "on_each_pair's_order": {"agree": 3, "disagree": 0}, "mean_difference": 0.439, "mean_absolute_difference_as_percent_of_the_mean_size": 12.2, "mean_absolute_difference_in_changes_between_members_as_percent_of_their_mean_size": 45.1}}}]}